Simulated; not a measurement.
{"formula": "Pb3GeO5", "space_group": "P2_1", "property": "point defect", "of": {"defect": "interstitial Ge"}, "method": {"name": "HSE06 supercell at one k-point, with the atoms held where r²SCAN left them after a search in PBEsol, and corrected for its size", "program": "VASP 6.6.1, with our DFT code for the band gap and the permittivities, and pydefect 0.10.1 for the correction"}, "notes": ["Charges from +4 to 0 were calculated, in a supercell of 72 atoms whose images lie 11.1 Å apart. There, at one mean-value k-point, away from Γ, VASP relaxed 19 defect structures with PBEsol, and then, with r²SCAN, the best at each charge that the defect held. A relaxation stops, often at its first step in the second functional, once it is predicted to gain under 4 meV more in the first or 8 meV in the second, and that gain is counted. One that runs out of steps may have up to 50 meV left. The size correction (after Kumagai and Oba) uses a static permittivity of 12 to 28 by axis.", "Only its likeliest places were calculated, so a lower one may have been missed. Only the nearest neighbours are listed, so longer bonds may be left out.", "In such a compound of Pb, HSE06's gap may be too wide as well as too narrow, and the levels' depths err with it.", "The remaining notes are on the crystal's structure and ground state.", "The gap in r²SCAN is typically 20 to 30% too narrow, by our tests.", "With spin–orbit coupling a gap in r²SCAN is usually too narrow, so it needn't be nearer the real one than the gap without."], "caution": "Some of these results are doubtful; see the notes after them.", "values": {"host_band_gap_eV": 3.31, "stable_charges": [4, 2, 0], "further_charges_may_be_stable": true, "transition_levels": [{"charges": "+4/+2", "above_valence_band_eV": 1.59, "below_conduction_band_eV": 1.71}, {"charges": "+2/0", "above_valence_band_eV": 2.42, "below_conduction_band_eV": 0.89}]}, "structure": {"cell": {"a": 5.314, "b": 10.552, "c": 5.543, "beta": 93.17}, "sites": [["Pb", "2a", 0.0058, 0, 0.019], ["Pb", "2a", 0.0146, 0.7332, 0.4953], ["Pb", "2a", 0.476, 0.2487, 0.0526], ["Ge", "2a", 0.4758, 0.0082, 0.5536], ["O", "2a", 0.1248, 0.6936, 0.8933], ["O", "2a", 0.2, 0.5434, 0.4029], ["O", "2a", 0.3332, 0.0691, 0.8109], ["O", "2a", 0.3296, 0.0904, 0.3058], ["O", "2a", 0.4265, 0.8446, 0.5323]], "relaxed_in": "r²SCAN", "starting_structure": "a measured one from the Crystallography Open Database"}, "ground_state": {"method": "r²SCAN", "program": "our DFT code", "energy_above_hull_meV_per_atom": 0, "magnetic_order": "none"}, "notes_on_the_results": {"notes": ["VASP then ran HSE06 on five of the defect's structures and on the perfect cell, with the atoms held. Those are the states that were stable in r²SCAN or might become so, and the hybrid hasn't tested any other charge. The valence-band top is the perfect cell's highest level, moved by r²SCAN's step from its k-point to the true top, and the gap of 3.3 eV is HSE06's by our DFT code. These values leave out spin–orbit coupling, which narrows the ground state's gap by 0.17 eV.", "As the Fermi level rises through the gap, the defect's charge goes from +4 to +2, then 0. (+4/+2) lies 1.59 eV above the valence-band top and 1.71 eV below the conduction-band bottom. It takes more than one electron at once (negative U), and there the charge +3 lies 0.47 eV higher. (+2/0) lies 2.42 eV above the valence-band top and 0.89 eV below the conduction-band bottom. It takes more than one electron at once (negative U), and there the charge +1 lies 0.32 eV higher. No negative state was found to be stable in the gap.", "Counting from the valence-band top, the study from r²SCAN's energies, in the same gap, has (+4/+2) at 1.49 eV; (+2/0) at 2.38 eV.", "At a charge of +2, it has 3 O at 1.86 to 1.91 Å, and one Pb atom has moved 1.3 Å away from it. At a charge of 0, it has 2 O at 1.92 Å, and one O atom has moved 1.5 Å away from it. At a charge of +4, it has 4 O at 1.76 to 1.83 Å, and 2 Pb atoms have moved 1.0 to 1.2 Å away from it.", "No run was made at a negative charge, since the search stops where PBEsol shows no level of the defect's own for more electrons, so such a state isn't ruled out.", "The remaining notes are on the crystal's structure and ground state.", "Learned potentials relaxed some other structures of this formula and put them higher, and DFT didn't calculate them, so one may still be lower."], "on_the_method": {"known_error": "This sort of defect wasn't checked systematically, but donors' levels deeper than 0.1 eV were 0.3 eV from measured ones on average, and anion vacancies' 0.5 eV."}}, "run_times": {"this_property": ["Our DFT code, r²SCAN single point (18 atoms, 36 k-points): 20 s on 4 vCPUs (Intel Xeon 6975P-C).", "Our DFT code, HSE06 single point with band energies (18 atoms, 45 k-points, bands at 2 k-points): 2.7 min on 16 vCPUs (AMD EPYC).", "Our DFT code, r²SCAN single point with band energies (18 atoms, 64 k-points, bands at 4 k-points): 16 s on 4 vCPUs (AMD EPYC).", "Our DFT code, r²SCAN DFPT Γ-point phonons, permittivity and Born charges with their ground state (18 atoms, 48 k-points, further k-points of its own for the field's response): 83 s on 16 vCPUs (AMD EPYC).", "pydefect, finite-size charge corrections, 22 runs: 2 to 3 s each on 4 vCPUs (AMD EPYC), summing to 51 s.", "Its runs, timed or not, include those on the perfect crystal, and the semilocal search for the defect's structures."]}}